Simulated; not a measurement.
{"title": "First ligand exchange, on α-cristobalite SiO₂(101) with 4.9 single silanols per nm²: In(NMe₂)₃ monomer binds at O–H and loses NMe₂ as HNMe₂", "sort": "first ligand exchange", "process": "Steps of this sort occur in a precursor's half-cycle of atomic layer deposition. These molecules and this surface are one of many combinations that were calculated for comparison, and need not be a working process.", "equation": "O–H* + In(NMe₂)₃ → O–In(NMe₂)₂* + HNMe₂", "notation": "A star marks what is bound to the surface. NMe₂ is dimethylamido. In(NMe₂)₃ arrives as a monomer. Such compounds can form dimers or chains, and the energies leave out what it takes to part those.", "surface": "α-cristobalite SiO₂(101) with 4.9 single silanols per nm²", "molecules": ["In(NMe₂)₃, tris(dimethylamido)indium", "HNMe₂, dimethylamine"], "series": [{"series": "on several surfaces: In(NMe₂)₃ monomer binds at X–H and loses NMe₂ as HNMe₂", "what_changes": "the surface", "here": "α-cristobalite SiO₂(101) with 4.9 single silanols per nm²"}, {"series": "on α-cristobalite SiO₂(101) with 4.9 single silanols per nm²: M(NMe₂)₃ binds at O–H and loses NMe₂ as HNMe₂", "what_changes": "the central atom M", "here": "In (monomer)"}, {"series": "on α-cristobalite SiO₂(101) with 4.9 single silanols per nm²: InL₃ binds at O–H and loses L as HL", "what_changes": "the ligand L", "here": "NMe₂ (monomer)"}], "method": {"slab": "The slab was cut from the bulk crystal, with two sheets of tetrahedra. Its lowest layers are held at the bulk's places, and their cut bonds are capped with H. Its top was annealed with the learned potential PET-MAD-S 1.6, and r²SCAN+rVV10 then chose among several forms. The cell has r²SCAN+rVV10's own lattice constants. For this record DFT relaxed all but the 40 held atoms of the slab's 112 (Si₃₂H₁₆O₆₄), in a periodic cell of 12.86 by 12.86 Å at 99° (1.63 nm²) that is 25 Å high. Any DFT that went into making the slab beforehand, as for its lattice constants, was done in our DFT code, another plane-wave PAW code.", "dft": "Plane-wave PAW DFT in VASP 6.6.1, with a cutoff of 500 eV, the Γ point alone, Gaussian smearing of 0.01 eV and a dipole correction. Each gas is one molecule in a box, at the same cutoff. The PAW datasets are VASP's C_GW_new, H_GW, In_d, N_GW_new, O_GW_new and Si, whose projectors are applied in real space on slabs. Structures were converged on r²SCAN+rVV10's own forces, to 0.03 eV/Å unless a doubt says otherwise, by our optimiser, in which a learned potential only chooses the next point. Each energy is then a single point from a fresh start, with its total moment held at a whole number. Where a closed shell on a slab had orbitals that polarise easily, or a narrow gap, a start with opposed moments was tried too, and a triplet if that won, if the gap was narrow or, in r²SCAN+rVV10, if one atom had filled and empty levels close together. A molecule with a small gap was tried at other total moments. Other methods began from r²SCAN+rVV10's moments, and on a slab kept an open shell's total. The lowest state is given, and that search can miss a lower one. The values in HSE06-D3(BJ), rev-vdW-DF2 and RPBE are such single points on r²SCAN+rVV10's structures, and not those methods' own minima or saddles. RPBE has no dispersion term, so can put a state that dispersion binds, as it does a large adsorbed molecule, far too high. Short launches in RPBE start each run, seed its spins, and print the charges of r²SCAN+rVV10's orbitals, which they then hold still. Their energies and forces, of which VASP can warn, aren't used.", "search": "Paths were searched with the potential PET-MAD (PET-MAD-S 1.6, learned from r²SCAN without spin), with D3(BJ) added. From 16 choices of reacting atoms it relaxed 215 poses with the bonds half made, tried to climb from 32 of them to saddles, and drove the bonds from 20 other starts, and found 26 paths, repeats included. The choices were of these sorts: at an OH bonded to one Si, with that group's own hydrogen; at an OH bonded to one Si, with the proton of a neighbour, an OH bonded to one Si; at an OH bonded to one Si, with that group's own hydrogen, from a start that also touches an OH bonded to one Si. A second learned potential made 163 further searches for saddles and relaxed 200 poses of the adsorbed gas. The path that is given began as the second potential's proposal. One of the lowest paths was then tried in DFT. A lower path, or another reaction altogether, may exist. Any barrier between the gas and the path's start wasn't searched for in DFT.", "clusters": "A value “on a cluster” is the slab's in HSE06-D3(BJ), plus the named method's less HSE06-D3(BJ)'s on C6H30InN3O3Si3, which is cut from each structure around the reacting atoms, with H on its 9 cut bonds. A gas is its own cluster. Those runs are PySCF's, all-electron and scalar-relativistic (X2C), with density fitting and no counterpoise correction. The functionals are in x2c-TZVPPall with added diffuse functions, and the VV10 and rVV10 terms are evaluated on densities that were converged without them. Whatever the cluster leaves out, such as most of a molecule's binding by dispersion, stays the hybrid's. As a test of the cut, the change from r²SCAN+rVV10 to HSE06-D3(BJ) in the reaction energy differs by 0.13 eV between cluster and slab, or 5% of that value. In six other cases, ωB97M-V's values on a cluster lay a mean 0.07 eV (6%) from its values on the whole slab in our DFT code, mostly binding more, and 0.19 eV (25%) for one adsorption.", "zero_point_terms": "They are harmonic, from the vibrations of 18 atoms at and around the reacting bonds, with all the others held. Each is for r²SCAN+rVV10's own states, and needn't suit a method whose value is between others. None is given for a value whose free molecule isn't wholly among those atoms. DFT's are from central differences of 0.03 Å, which soften the turning of an X–H, so that a free H₂'s or HF's reads up to about 200i cm⁻¹. "}, "known_errors": ["This sort of step missed our check against measurements. Against 4 measured apparent activation energies, of silanes with silica's OH and of water with Al–CH₃, with zero-point terms added, r²SCAN+rVV10 was off by 0.27 eV on average (31% of their mean size), and too low in 2. On the same structures the error was 0.26 eV (30%) in HSE06-D3(BJ), 0.28 eV (33%) in rev-vdW-DF2, 0.48 eV (56%) in RPBE. Of 5 differences over 0.3 eV between those cases, r²SCAN+rVV10 had the right sign in 3, and was off by 0.45 eV (55%) on average. One reference was measured in supercritical CO₂, and one is our slope through two measured rates. No barrier of a metal precursor, or on a nitride, was checked. As a rough test of energies, one molecule's ligand exchanges in r²SCAN+rVV10 released this share of a whole cycle's measured heat, which includes the film's condensation: 72% for Al₂O₃. These checks, and any counts of repeated searches, are from calculations in our DFT code, another code. On our DFT code's structures for 81 cases, VASP's barriers and energies differed from that code's by a mean 0.016 eV in r²SCAN+rVV10 (1.4% of their mean size), by 0.009 eV or less in HSE06-D3(BJ) and RPBE (under 1%), and by 0.031 eV in rev-vdW-DF2 (3%). In the 38 quickest of 64 cases that were repeated whole, r²SCAN+rVV10's values differed by a median 0.013 eV (1%). But three of those searches ended with another path or site, and had values up to fourfold, or 1.5 eV, apart.", "In 97 random steps of this kind, searched with one potential, a second search with twice the tries found a path more than 0.1 eV lower, or one with no barrier, in 16, where barriers averaged 0.9 eV. Three slower ones hadn't ended, and neither search can find a mechanism that wasn't among its routes.", "In our DFT code, a finer k-mesh moved barriers and reaction energies by under 0.01 eV on average (under 1%), and by 0.17 eV at most.", "Energies are electronic ones, extrapolated to no smearing, with no zero-point, thermal or entropy terms and no spin–orbit coupling. They hold for this slab and coverage, and the slab's size wasn't varied for this case."], "doubts": ["Some of these results are doubtful; see the notes after them."], "reacting_bonds": {"site_and_mechanism": "at an OH bonded to one Si, with that group's own hydrogen, from a start that also touches an OH bonded to one Si (as the search began, since a pair that it drew together doesn't meet on the path)", "bonds_to_form": ["H102–N124", "In113–O98"], "bonds_to_break": ["O98–H102"], "pairs_that_the_search_drew_together": ["In113–O105"], "bonds_free_to_break_or_stay": ["In113–N124"]}, "outcome": "No barrier was found along this path. DFT followed it downhill to the reacted state. It starts 0.23 eV below the reactants apart, with the gas's nearest atom 2.6 Å from one of the surface's. The path's largest rise is from the path's end to the products apart.", "values": [{"quantity": "barrier from the path's start to its end", "definition": "No saddle was found, in r²SCAN+rVV10. The other methods didn't test that.", "eV": {"r²SCAN+rVV10": 0.0}}, {"quantity": "largest rise, with further reactions", "definition": "Each method's own largest rise from one state to a later one, between the reactants and the products, among the states that it calculated. In r²SCAN+rVV10 it's from the path's end to the products apart. It isn't that of the equation as written, since other bonds have changed too (in the surface after the step, H110–N115 formed; in the path's end, O106–In113 and H110–N115 formed, and In113–N115 parted).", "eV": {"r²SCAN+rVV10": 1.0, "HSE06-D3(BJ)": 0.92, "rev-vdW-DF2": 0.92, "RPBE": 0.14, "ωB97M-V on a cluster": 0.95}, "agreement": "The slab's 3 methods with dispersion span 0.08 eV, or 8% of r²SCAN+rVV10's value.", "zero_point_term_to_add_eV": {"r²SCAN+rVV10": -0.1}}, {"quantity": "reaction energy, with further reactions", "definition": "The energy of the products apart less that of the reactants apart. It's negative where the step releases energy. The surface after was relaxed from this path's end, and may not be in its lowest form. It isn't that of the equation as written, since other bonds have changed too (in the surface after the step, H110–N115 formed).", "eV": {"r²SCAN+rVV10": -2.55, "HSE06-D3(BJ)": -2.48, "rev-vdW-DF2": -2.26, "RPBE": -1.44, "ωB97M-V on a cluster": -2.64}, "agreement": "The slab's 3 methods with dispersion agree on the sign, and span 0.29 eV, or 11% of r²SCAN+rVV10's value. RPBE, without dispersion, has the same sign as r²SCAN+rVV10."}, {"quantity": "reaction energy to the lowest product found", "definition": "The same equation's energy, to the lowest product of a separate search over sites and conformers, which a learned potential proposed and DFT relaxed. No path to that product was calculated. This case's series take this value. Its route or site, before it relaxed: at an OH bonded to one Si, with the proton of a neighbour, an OH bonded to one Si. In it O98 is bonded to Si74 and In113; H102 is bonded to O105; O105 is bonded to H102 and Si81; In113 is bonded to O98, N133, N115 and O106.", "eV": {"r²SCAN+rVV10": -2.04, "HSE06-D3(BJ)": -2.01, "rev-vdW-DF2": -1.84, "RPBE": -1.04}, "agreement": "The slab's 3 methods with dispersion agree on the sign, and span 0.20 eV, or 10% of r²SCAN+rVV10's value. RPBE, without dispersion, has the same sign as r²SCAN+rVV10."}, {"quantity": "reaction energy before anything leaves, with further reactions", "definition": "The energy of the path's end less that of the reactants apart. It isn't that of the equation as written, since other bonds have changed too (in the path's end, O106–In113 and H110–N115 formed, and In113–N115 parted).", "eV": {"r²SCAN+rVV10": -3.55, "HSE06-D3(BJ)": -3.39, "rev-vdW-DF2": -3.18, "RPBE": -1.58, "ωB97M-V on a cluster": -3.6}, "agreement": "The slab's 3 methods with dispersion agree on the sign, and span 0.37 eV, or 10% of r²SCAN+rVV10's value. RPBE, without dispersion, has the same sign as r²SCAN+rVV10."}, {"quantity": "desorption energy of what leaves, with further reactions", "definition": "The energy of the products apart less that of the path's end. It includes the surface's relaxation afterwards, and no barrier to it was searched for. It isn't that of the equation as written, since other bonds have changed too (in the surface after the step, H110–N115 formed; in the path's end, O106–In113 and H110–N115 formed, and In113–N115 parted).", "eV": {"r²SCAN+rVV10": 1.0, "HSE06-D3(BJ)": 0.92, "rev-vdW-DF2": 0.92, "RPBE": 0.14, "ωB97M-V on a cluster": 0.95}, "agreement": "The slab's 3 methods with dispersion agree on the sign, and span 0.08 eV, or 8% of r²SCAN+rVV10's value. RPBE, without dispersion, has the same sign as r²SCAN+rVV10.", "zero_point_term_to_add_eV": {"r²SCAN+rVV10": -0.1}}], "notes": ["DFT's first path had no barrier, and ended on the surface, before anything left, at -2.89 eV from the reactants apart in r²SCAN+rVV10. It then tried the proposed paths whose products the potential put lower. This record gives the second path. The first's last energy is -1.66 eV.", "HSE06-D3(BJ)'s exact exchange is on VASP's coarser grid (PRECFOCK = Fast). "], "states": {"about": "All of these are r²SCAN+rVV10's, unless a key names another method. An atom's number is its place in the cell, and a bonded neighbour is any atom within about 1.3 times the sum of the covalent radii, which at a saddle can be a mere contact. Energies count from the surface before the step, with any arriving gas far away. Stiff vibrations are the harmonic ones above 1300 cm⁻¹, of the atoms around the reacting bonds alone. A slab's gap and edges are those of the whole thin slab at its k-points, surface states and underside included, so they aren't the material's own. Where a molecule has no bound empty level, its LUMO is a state of its box. The dipole is the whole cell's, and is positive where its positive end is on top. Bader's charges are from VASP's smooth valence density, in basins that critic2 found, and in tests lay up to 0.23 e from those of our DFT code (about 6% of Si's, and 10% of H's). ", "in_order": [{"state": "the surface before the step", "is": "a minimum", "lengths_Å": {"O98–H102": 0.97}, "stiff_vibrations_per_cm": [3705, 3773], "bonded_neighbours_Å": {"O98": "H102 0.97, Si74 1.63", "H102": "O98 0.97", "O105": "H109 0.96, Si81 1.63"}, "bader_charges_e": {"O98": -1.49, "H102": 0.69, "O105": -1.47}, "gap_eV": {"r²SCAN+rVV10": 6.71, "HSE06-D3(BJ)": 7.75}, "band_edges_from_the_vacuum_eV": {"r²SCAN+rVV10": {"highest_filled": -8.31, "lowest_empty": -1.59}, "HSE06-D3(BJ)": {"highest_filled": -9.19, "lowest_empty": -1.44}}, "dipole_e_Å": -0.1}, {"state": "the arriving gas", "is": "a molecule of InC₆H₁₈N₃", "lengths_Å": {"In113–N124": 2.04}, "bonded_neighbours_Å": {"In113": "N115 2.04, N124 2.04, N133 2.04", "N124": "C123 1.45, C125 1.45, In113 2.04"}, "bader_charges_e": {"In113": 1.5, "N124": -1.25}, "homo_lumo_gap_eV": {"r²SCAN+rVV10": 2.91, "HSE06-D3(BJ)": 3.77}}, {"state": "the path's start", "is": "no minimum, but the point from which DFT's free relaxation began, as the potential's search placed it", "energy_eV": -0.23, "lengths_Å": {"H102–N124": 2.59, "In113–O98": 4.48, "O98–H102": 0.97, "In113–O105": 3.57, "In113–N124": 2.09}}, {"state": "the path's end", "is": "a minimum", "energy_eV": -3.55, "lengths_Å": {"H102–N124": 1.02, "In113–O98": 2.08, "O98–H102": 3.31, "In113–O105": 3.66, "In113–N124": 2.35}, "bonded_neighbours_Å": {"O98": "Si74 1.59, In113 2.08", "H102": "N124 1.02", "O105": "H109 0.97, Si81 1.62", "In113": "N133 2.08, N124 2.35, N115 2.46, O98 2.08, O106 2.11", "N124": "H102 1.02, C125 1.47, C123 1.47, In113 2.35"}, "bader_charges_e": {"O98": -1.51, "H102": 0.45, "O105": -1.5, "In113": 1.82, "N124": -1.18}, "gap_eV": {"r²SCAN+rVV10": 3.09, "HSE06-D3(BJ)": 4.05}, "dipole_e_Å": 0.46, "other_bonds_since_the_reactants": "O106–In113 and H110–N115 formed, and O106–H110 and In113–N115 parted"}, {"state": "the surface after the step", "is": "a minimum", "lengths_Å": {"In113–O98": 2.06, "In113–O105": 3.01}, "stiff_vibrations_per_cm": [3742], "bonded_neighbours_Å": {"O98": "Si74 1.58, In113 2.06", "O105": "H109 0.97, Si81 1.63", "In113": "N133 2.05, N115 2.38, O98 2.06, O106 2.08"}, "bader_charges_e": {"O98": -1.5, "O105": -1.51, "In113": 1.82}, "gap_eV": {"r²SCAN+rVV10": 2.92, "HSE06-D3(BJ)": 3.88}, "band_edges_from_the_vacuum_eV": {"r²SCAN+rVV10": {"highest_filled": -4.72, "lowest_empty": -1.8}, "HSE06-D3(BJ)": {"highest_filled": -5.37, "lowest_empty": -1.5}}, "dipole_e_Å": 0.24, "other_bonds_since_the_reactants": "O106–In113 and H110–N115 formed, and O106–H110 parted"}, {"state": "the leaving gas", "is": "a molecule of C₂H₇N", "lengths_Å": {"H102–N124": 1.01}, "bonded_neighbours_Å": {"H102": "N124 1.01", "N124": "H102 1.01, C125 1.45, C123 1.45"}, "bader_charges_e": {"H102": 0.39, "N124": -1.14}, "homo_lumo_gap_eV": {"r²SCAN+rVV10": 5.13, "HSE06-D3(BJ)": 5.61}}]}, "structures": {"about": "Positions in Å of the reacting groups and the atoms that hold them, with the vacuum along +z. The slab is periodic in its plane, so two bonded atoms may be printed a cell apart. The minima and saddles are r²SCAN+rVV10's.", "the path's start": "Si74 1.20 10.61 12.49; Si81 5.08 12.27 12.80; O98 1.35 11.30 13.94; H102 1.59 10.85 14.76; O105 4.92 11.58 14.27; O106 0.97 14.88 14.27; H109 4.84 10.62 14.27; H110 1.61 14.37 14.79; In113 3.78 12.13 17.61; C114 4.06 15.05 16.84; N115 3.12 14.09 17.39; C116 2.49 14.64 18.59; H117 3.54 15.97 16.54; H118 4.86 15.36 17.54; H119 4.55 14.64 15.94; H120 1.93 15.55 18.33; H121 3.21 14.93 19.38; H122 1.78 13.93 19.02; C123 2.84 9.27 17.40; N124 2.37 10.64 17.22; C125 1.21 10.87 18.09; H126 3.12 9.03 18.44; H127 2.05 8.56 17.11; H128 3.71 9.07 16.76; H129 1.43 10.69 19.16; H130 0.39 10.19 17.83; H131 0.85 11.89 17.98; C132 6.11 10.53 18.92; N133 5.42 11.79 18.76; C134 6.21 12.90 19.27; H135 7.07 10.50 18.37; H136 6.34 10.34 19.98; H137 5.50 9.70 18.56; H138 6.44 12.74 20.33; H139 7.17 13.02 18.74; H140 5.66 13.84 19.19", "the path's end": "Si74 1.27 10.73 12.46; Si81 4.99 12.31 12.71; O98 1.69 11.39 13.85; H102 -1.19 12.76 14.68; O105 4.78 11.57 14.14; O106 0.79 14.63 14.08; H109 3.94 11.08 14.21; H110 3.57 14.85 14.33; In113 1.57 12.99 15.17; C114 4.70 14.22 15.91; N115 3.41 14.63 15.32; C116 2.94 15.86 15.97; H117 5.46 14.99 15.75; H118 4.56 14.08 16.98; H119 5.03 13.28 15.48; H120 3.67 16.67 15.88; H121 2.79 15.66 17.03; H122 2.00 16.18 15.53; C123 -0.92 11.09 15.81; N124 -0.70 12.52 15.54; C125 -1.22 13.35 16.63; H126 -0.32 10.81 16.68; H127 -1.98 10.89 16.01; H128 -0.59 10.50 14.96; H129 -0.70 13.08 17.55; H130 -2.30 13.20 16.77; H131 -1.04 14.41 16.41; C132 2.86 11.03 17.07; N133 1.97 12.17 17.04; C134 2.14 13.00 18.21; H135 3.94 11.30 17.08; H136 2.68 10.43 17.97; H137 2.69 10.38 16.20; H138 1.90 12.43 19.12; H139 3.18 13.38 18.35; H140 1.48 13.87 18.18"}, "notes_on_the_results": {"doubts": ["By the path's end, O106–In113 and H110–N115 formed, and O106–H110 and In113–N115 parted too. The equation doesn't show that, and the energies include it."]}, "run_times": ["search for the step's paths with the learned potential PET-MAD and D3(BJ) (140 atoms): 3,560 s on 16 vCPUs (AMD EPYC).", "first guesses at the step's saddles with the learned potential PET-MAD and D3(BJ) (140 atoms): 408 s on 16 vCPUs (Intel Xeon).", "searches for saddles and their ends with a learned potential, and not DFT, 3 runs (140 atoms): 39 to 145 s each on one shared H100.", "relaxations with a learned potential, and not DFT, 2 runs (130 to 140 atoms): 69 to 78 s each on one shared H100.", "checks of the proposed structures with the learned potential PET-MAD and D3(BJ), 2 runs (140 atoms): 72 to 330 s each on 8 vCPUs (AMD EPYC, Intel Xeon).", "search for the lowest product with the learned potential PET-MAD and D3(BJ) (140 atoms): 884 s on 16 vCPUs (Intel Xeon).", "single points of a molecule or a capped cluster in HSE06-D3(BJ), ωB97M-V, r²SCAN+rVV10, in a triple-zeta basis, in PySCF, 3 runs (10 to 28 atoms): 36 to 286 s each on 8 vCPUs (AMD EPYC).", "single points of a molecule or a capped cluster in HSE06-D3(BJ), ωB97M-V, r²SCAN+rVV10, in a triple-zeta basis, in PySCF, 2 runs (36 to 46 atoms): 367 to 493 s each on 16 vCPUs (AMD EPYC)."]}